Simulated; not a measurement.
{"formula": "SrPt2In", "space_group": "R-3m", "property": "electric field gradients and quadrupole couplings", "method": {"name": "r²SCAN", "program": "dft", "known_error": "These runs use's own PAW data, which differ from the ground state's."}, "notes": ["The gradients are for atoms at rest. Vzz is the tensor's principal value of largest size. A coupling is the size of eQVzz/h, for the isotope's tabulated quadrupole moment Q (Stone, IAEA, INDC(NDS)-0833, 2021).", "Spin–orbit coupling is left out, which can move the gradients at and beside Pt and In. In our tests it moved some heavy elements' by next to nothing, and Bi's in Bi₂Se₃ by over half.", "We haven't compared a gradient at Pt with measurement, so the known error doesn't cover it."], "caution": "Some of these results are doubtful; see the notes after them.", "structure": {"cell": {"a": 4.622, "c": 15.609}, "sites": [["Sr", "3a", 0, 0, 0], ["Pt", "6c", 0, 0, 0.1977], ["In", "3b", 0, 0, 0.5]], "relaxed_in": "r²SCAN", "starting_structure": "a calculated one from the Alexandria database"}, "values": {"sites": {"Sr": {"Vzz_1e21_V_per_m2": -7.99, "asymmetry": 0.0, "isotope": "87Sr", "quadrupole_coupling_size_MHz": 58.9, "highest_NQR_line_MHz": 9.82}, "Pt": {"Vzz_1e21_V_per_m2": 20.3, "asymmetry": 0.0, "Vzz_axis": "along c"}, "In": {"Vzz_1e21_V_per_m2": 21.7, "asymmetry": 0.0, "isotope": "115In", "quadrupole_coupling_size_MHz": 405, "highest_NQR_line_MHz": 67.5}}}, "ground_state": {"method": "r²SCAN", "program": "dft", "energy_above_hull_meV_per_atom": 78, "magnetic_order": "none"}, "notes_on_the_results": {"notes": ["By Löwdin's projections in the DFT code, Pt's d orbitals hold 9.17 electrons, and dxy + dx²−y² − (dxz + dyz)/2 − dz² is −0.13, with z along the axis of Vzz. These counts move charge from anions to cations, so they compare only between sites with like neighbours, and to about 0.03 electron. A positive imbalance makes Vzz more positive, but uneven p orbitals, which aren't counted, often outweigh it.", "The gradient at Pt is what is left of large parts that cancel.", "At Sr and In, a coarser mesh of k-points may change the gradient by up to a quarter, or by 0.04 × 10²¹ V/m² where it is small."]}, "run_times": {"this_property": ["r²SCAN single point with electric field gradients (4 atoms, 12,096 k-points): 2.0 min on 4 vCPUs (Intel Xeon).", "r²SCAN single point with electric field gradients on a coarser k-mesh as a check (4 atoms, 5,324 k-points): 51 s on 4 vCPUs (Intel Xeon).", "r²SCAN single point (4 atoms, 2,560 k-points): 19 s on 4 vCPUs (AMD EPYC).", "Together these used 13 vCPU-minutes."]}}